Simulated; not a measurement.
{"formula": "TaNb3Ru6", "space_group": "P2_1/m", "property": "electric field gradients and quadrupole couplings", "method": {"name": "r²SCAN", "program": "dft", "known_error": "In our tests on 74 crystals, 83 quadrupole couplings of various elements lay typically 10% from the measured ones, and within 25% four times in five, though small ones can be far off."}, "notes": ["The gradients are for atoms at rest. Vzz is the tensor's principal value of largest size. A coupling is the size of eQVzz/h, for the isotope's tabulated quadrupole moment Q (Stone, IAEA, INDC(NDS)-0833, 2021). A site's number counts its element's sites in the structure's order.", "Spin–orbit coupling is left out, which can move the gradients at and beside Ta. In our tests it moved some heavy elements' by next to nothing, and Bi's in Bi₂Se₃ by over half."], "caution": "Some of these results are doubtful; see the notes after them.", "values": {"sites": {"Ta": {"Vzz_1e21_V_per_m2": -5.83, "asymmetry": 0.48, "isotope": "181Ta", "quadrupole_coupling_size_MHz": 447, "highest_NQR_line_MHz": 93.5}, "Nb1": {"Vzz_1e21_V_per_m2": 3.57, "asymmetry": 0.78, "Vzz_axis": "towards a neighbouring Ru", "isotope": "93Nb", "quadrupole_coupling_size_MHz": 27.6, "highest_NQR_line_MHz": 4.37}, "Nb2": {"Vzz_1e21_V_per_m2": -1.6, "asymmetry": 0.46, "Vzz_axis": "at 60° to its shortest bond (to Ru)", "isotope": "93Nb", "quadrupole_coupling_size_MHz": 12.4, "highest_NQR_line_MHz": 2.02}, "Nb3": {"Vzz_1e21_V_per_m2": 2.09, "asymmetry": 0.24, "Vzz_axis": "at 28° to its shortest bond (to Ru)", "isotope": "93Nb", "quadrupole_coupling_size_MHz": 16.2, "highest_NQR_line_MHz": 2.68}, "Ru1": {"Vzz_1e21_V_per_m2": -2.69, "asymmetry": 0.58, "isotope": "101Ru", "quadrupole_coupling_size_MHz": 29.9, "highest_NQR_line_MHz": 8.48}, "Ru2": {"Vzz_1e21_V_per_m2": 4.67, "asymmetry": 0.72, "isotope": "101Ru", "quadrupole_coupling_size_MHz": 51.9, "highest_NQR_line_MHz": 14.4}, "Ru3": {"Vzz_1e21_V_per_m2": -4.51, "asymmetry": 0.91, "isotope": "101Ru", "quadrupole_coupling_size_MHz": 50.2, "highest_NQR_line_MHz": 13.5}, "Ru4": {"Vzz_1e21_V_per_m2": -4.43, "asymmetry": 0.5, "isotope": "101Ru", "quadrupole_coupling_size_MHz": 49.3, "highest_NQR_line_MHz": 14.2}, "Ru5": {"Vzz_1e21_V_per_m2": -5.54, "asymmetry": 0.79, "isotope": "101Ru", "quadrupole_coupling_size_MHz": 61.6, "highest_NQR_line_MHz": 16.9}, "Ru6": {"Vzz_1e21_V_per_m2": 6.77, "asymmetry": 0.38, "isotope": "101Ru", "quadrupole_coupling_size_MHz": 75.3, "highest_NQR_line_MHz": 22.0}}}, "structure": {"cell": {"a": 7.616, "b": 4.454, "c": 9.748, "beta": 110.95}, "sites": [["Ta", "2e", 0.0513, 0.25, 0.4118], ["Nb", "2e", 0.2055, 0.25, 0.0168], ["Nb", "2e", 0.4878, 0.25, 0.6277], ["Nb", "2e", 0.6284, 0.25, 0.1954], ["Ru", "2e", 0.1564, 0.25, 0.6993], ["Ru", "2e", 0.3253, 0.25, 0.3267], ["Ru", "2e", 0.5473, 0.25, 0.9149], ["Ru", "2e", 0.7443, 0.25, 0.4928], ["Ru", "2e", 0.8469, 0.25, 0.8254], ["Ru", "2e", 0.9299, 0.25, 0.1321]], "relaxed_in": "r²SCAN", "starting_structure": "a calculated one from the Alexandria database"}, "ground_state": {"method": "r²SCAN", "program": "dft", "energy_above_hull_meV_per_atom": 64, "magnetic_order": "none"}, "notes_on_the_results": {"notes": ["By Löwdin's projections, Nb1's d orbitals hold 4.15 electrons, and dxy + dx²−y² − (dxz + dyz)/2 − dz² is +0.03, with z along the axis of Vzz; Nb2's d orbitals hold 4.14 electrons, and dxy + dx²−y² − (dxz + dyz)/2 − dz² is 0.00, with z along the axis of Vzz; Nb3's d orbitals hold 4.14 electrons, and dxy + dx²−y² − (dxz + dyz)/2 − dz² is +0.01, with z along the axis of Vzz. These counts move charge from anions to cations, so they compare only between sites with like neighbours, and to about 0.03 electron. A positive imbalance makes Vzz more positive, but uneven p orbitals, which aren't counted, often outweigh it.", "At Ta, Ru1, Ru2, Ru3, Ru4, Ru5 and Ru6, a coarser mesh of k-points may change the gradient by up to a quarter, or by 0.04 × 10²¹ V/m² where it is small.", "Where the asymmetry is near 1, Vzz's sign and axis say little."]}, "run_times": {"this_property": ["r²SCAN single point with electric field gradients, 2 runs (20 atoms): 41 s (280 k-points) and 62 s (616 k-points) on 16 vCPUs (Intel Xeon).", "r²SCAN single point (20 atoms, 280 k-points): 64 s on 16 vCPUs (Intel Xeon).", "Together these used 45 vCPU-minutes."]}}